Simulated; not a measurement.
{"formula": "LiZnBO3", "space_group": "P-1", "property": "dielectric response", "method": {"name": "r²SCAN perturbation theory, at 0 K", "program": "dft", "known_error": "In our tests against measurements, in r²SCAN, electronic permittivities of main-group and closed-shell compounds were typically 4% too high (65 crystals)."}, "notes": ["The indices and the reflectance, at normal incidence, hold well below the gap and above the vibrations, and the polarisability is by Clausius and Mossotti's relation. A single permittivity is a mean over directions, and the single index and the reflectance follow from the mean electronic permittivity. The principal indices are listed lowest first, and the birefringence is their spread.", "Tensors have x along a and y in the plane of a and b, and a Born tensor is that of the atom at its site's listed position, with a row for each direction of the field. An element's sites are numbered in the structure's order.", "The listed frequencies are harmonic, at Γ and transverse, with each degenerate set given once, and a negative one is imaginary. Stability away from Γ wasn't calculated.", "The remaining notes are on the crystal's structure and ground state.", "The gap in r²SCAN is typically 20 to 30% too narrow, by our tests."], "structure": {"cell": {"a": 5.06, "b": 6.006, "c": 7.989, "alpha": 103.46, "beta": 89.96, "gamma": 90.47}, "sites": [["Li", "2i", 0.1733, 0.2723, 0.1029], ["Li", "2i", 0.1774, 0.9693, 0.7738], ["Zn", "2i", 0.322, 0.1551, 0.4204], ["Zn", "2i", 0.3426, 0.4618, 0.7829], ["B", "2i", 0.1737, 0.6641, 0.4133], ["B", "2i", 0.3341, 0.8368, 0.0759], ["O", "2i", 0.0983, 0.3253, 0.5988], ["O", "2i", 0.2007, 0.9965, 0.1973], ["O", "2i", 0.2004, 0.7343, 0.9273], ["O", "2i", 0.3, 0.8345, 0.5346], ["O", "2i", 0.3064, 0.4901, 0.3045], ["O", "2i", 0.4034, 0.2128, 0.9025]], "relaxed_in": "r²SCAN", "starting_structure": "a calculated one from the Materials Cloud three-dimensional crystals database, as copied in the data set Massive Atomic Diversity"}, "values": {"static_permittivity": null, "electronic_permittivity": 2.93, "ionic_permittivity": null, "refractive_index": 1.71, "principal_refractive_indices": [1.662, 1.725, 1.744], "birefringence": 0.082, "reflectance_below_the_gap": 0.069, "electronic_polarisability_Å3_per_formula_unit": 5.51, "static_permittivity_tensor": null, "electronic_permittivity_tensor": [[2.96, -0.06, 0.03], [-0.06, 2.89, 0.13], [0.03, 0.13, 2.93]], "born_charges_e": [{"site": "Li1", "mean": 1.04, "tensor": [[1.08, -0.02, -0.01], [0.02, 1.03, 0.01], [0.03, 0.03, 1.02]]}, {"site": "Li2", "mean": 1.08, "tensor": [[1.11, -0.02, 0.05], [-0.01, 1.04, -0.03], [-0.02, -0.07, 1.08]]}, {"site": "Zn1", "mean": 2.14, "tensor": [[2.01, -0.09, -0.08], [-0.02, 2.33, 0.05], [0.08, 0.09, 2.08]]}, {"site": "Zn2", "mean": 2.02, "tensor": [[2.01, -0.05, 0.17], [-0.09, 1.96, 0.07], [0, 0.1, 2.1]]}, {"site": "B1", "mean": 2.2, "tensor": [[3.09, -0.08, 0.11], [-0.06, 1.78, 0.95], [0, 0.83, 1.72]]}, {"site": "B2", "mean": 2.06, "tensor": [[2.24, -0.41, 0.15], [-0.59, 1.39, 0.76], [0.23, 0.74, 2.56]]}, {"site": "O1", "mean": -1.85, "tensor": [[-2.86, 0.09, -0.15], [0.08, -1.21, -0.18], [-0.09, -0.17, -1.48]]}, {"site": "O2", "mean": -1.73, "tensor": [[-1.47, 0.28, 0.21], [0.36, -1.61, -0.54], [0.3, -0.54, -2.12]]}, {"site": "O3", "mean": -1.71, "tensor": [[-1.5, 0.07, -0.33], [0.03, -1.43, -0.51], [-0.44, -0.48, -2.19]]}, {"site": "O4", "mean": -1.79, "tensor": [[-1.9, -0.36, -0.46], [-0.31, -1.81, -0.4], [-0.39, -0.37, -1.67]]}, {"site": "O5", "mean": -1.78, "tensor": [[-1.83, 0.31, 0.51], [0.21, -1.86, -0.33], [0.47, -0.34, -1.65]]}, {"site": "O6", "mean": -1.68, "tensor": [[-1.97, 0.27, -0.15], [0.38, -1.6, 0.16], [-0.19, 0.18, -1.45]]}], "infrared_active_frequencies_cm-1": [-5, 112, 159, 166, 176, 199, 225, 243, 254, 268, 312, 327, 399, 409, 422, 438, 448, 478, 485, 493, 510, 615, 630, 671, 678, 696, 728, 936, 948, 1220, 1255, 1281, 1332], "permittivity_that_each_adds": null, "other_optical_frequencies_cm-1": [58, 91, 99, 120, 146, 162, 182, 200, 204, 225, 234, 265, 284, 296, 336, 392, 405, 416, 428, 439, 462, 471, 498, 538, 613, 640, 685, 693, 710, 758, 949, 953, 1215, 1243, 1260, 1295], "highest_polar_longitudinal_frequency_cm-1": 1398}, "ground_state": {"method": "r²SCAN", "program": "dft", "energy_above_hull_meV_per_atom": 0, "magnetic_order": "none"}, "notes_on_the_results": {"notes": ["The static permittivity is too unsure to count as a result. A polar vibration, at 5i cm⁻¹, is too near zero to tell whether the crystal would distort, since for such a vibration a real frequency under 24 cm⁻¹ can't be told from an imaginary one. From the electrons and the real vibrations alone, the static permittivity would be principal values of 5.83, 6.18 and 10.6, with a mean of 7.53. That leaves out a polar vibration that came out imaginary or at zero, so a real crystal's value may be far higher for a field along that vibration's dipole.", "The lowest optical vibration's kinetic energy is 79% Zn and 17% O, and the highest one's 72% B and 28% O.", "By site, the lowest vibration's kinetic energy is 72% Zn1.", "The structure's symmetry forbids piezoelectricity."]}, "run_times": {"this_property": ["r²SCAN DFPT Γ-point phonons, permittivity and Born charges with their ground state (24 atoms, 48 k-points, further k-points of its own for the field's response): 71 s on 16 vCPUs (Intel Xeon)."]}}